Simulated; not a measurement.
{"film": "amorphous In–Zn oxide (In:Zn = 1:1)", "defect": "an oxygen vacancy", "method": "Plane-wave PAW DFT in VASP 6.6.1, with the potentials In_d, Ga_d_GW, Zn, O and H, at 450 eV, in a periodic amorphous cell of about 72 metal atoms, made self-consistent at the one k-point (¼, ¼, ¼). Each run begins with a rough one in PBEsol, which in a charged cell gives a BRMIX warning, as it starts from neutral atoms. Every run is a single point at a structure that r²SCAN relaxed in our DFT code, in a cell that a learned potential had quenched. A defect's structure is a minimum from a search about one site. It needn't be the lowest there, nor its charge the stable one. The cell has one defect for about 100 O, and a uniform background cancels any charge. Its O are matched to the perfect film's by the least movement, which also names any vacant site, and a distance from the defect is from the nearest of that site and its H. r²SCAN and LAK are meta-GGAs, and HSE06 is a screened hybrid. A quadrupole coupling, as NMR sees it, is C_Q = eQV_zz/h, where V_zz is the largest principal value in size of the electric field gradient at the nucleus, with the atoms at rest and no spin. η is that tensor's asymmetry, from 0 to 1, and near 1 the sign of C_Q means little. Q is 2.85783 for ²H, −25.58 for ¹⁷O, 772 for ¹¹⁵In, 107 for ⁷¹Ga and 122 for ⁶⁷Zn, in mb (Pyykkö, Mol. Phys. 116, 1328, 2018), the last good to 8%. The cores are frozen, so their polarisation is left out. The atoms described are any H, any hydroxyl's O, the nearest metal to any H on metal and, where electrons are trapped, the nearby metal or pair of metals whose spheres gain most s electrons in r²SCAN. Beside an H, those must also match the metals that hold the electrons in our DFT code. If that leaves no O or no metal, the most changed one is added, which is that within 4 Å whose 1s level the defect moves most, up or down. In, Ga and Zn count as bonded to O within 2.65, 2.35 and 2.5 Å, and to H within 2.45, 2.2 and 2.25, and H to O within 1.3.", "film's_making": "The film is modelled by 7 cubic, periodic and stoichiometric cells of 162 atoms, with no surface and no hydrogen of their own. A learned potential cooled each from a melt, at 10 K/ps from 1,900 to 700 K, at no pressure. 5 more of this film's cells were dropped for beginning to crystallise. r²SCAN relaxed the cells to zero pressure, though a cube keeps a shear stress of about 1 GPa, and aged them: it put a vacancy (neutral, and +2) or a proton at each O, or a hydride beside each metal atom, relaxed, undid that and relaxed again, and kept any form that was over 0.04 eV lower with no O–O or metal–metal bond. A wider search can still find lower ones. A sputtered or ALD film isn't made so, and its structure may differ.", "known_errors": "Against PySCF's r²SCAN with all electrons in 11 small molecules, the gradients at In, Ga and Zn were on average 10 to 12% too small with the usual potentials, and 2 to 4% with semicore ones, which free the next s and p shells. With either they were about 4% too small at O, and 3% too large at H. In four cells of amorphous InGaZnO₄, semicore potentials raised In's by 10%, Ga's by 9% and Zn's by 4%. No value here is corrected for that. In five defects' cells with the usual potentials, a cutoff of 600 eV or four k-points moved an element's in r²SCAN by under 1% on average. No larger cell was tried, and no second code has repeated a film.", "lab_check": "Against seven measured couplings of Zn, Ga and O in crystalline oxides and hydroxides, r²SCAN's median miss was 20%, which misses our bar of 15%, LAK's 20% and HSE06's 18%. r²SCAN's were 20 to 26% too small at three Ga, 43% at the one Zn, and up to 17% too large at three O. With semicore potentials, which we tried afterwards, its median miss was 18%. We found none at In or H, or in a film.", "series": "Quadrupole couplings: oxygen vacancies in amorphous In–Zn oxide (In:Zn = 1:1)", "cell": {"name": "cell 2, site 108", "atoms_with_no_defect": "In36 Zn36 O90", "side_Å": 12.77, "film's_density_g/cm³": 6.32}, "charge": "0", "metals_about_the_vacant_site_in_the_perfect_film": "In3", "atoms_within_4_Å_of_the_defect_or_described_below,_by_their_numbers_in_this_cell,_xyz_in_Å": "the vacant site: 0.00 0.00 0.00; In 29: 0.11 0.20 1.75; In 16: -1.59 0.99 -0.37; In 18: 1.56 -1.38 -1.70; O 98: -2.02 -1.10 -1.47; O 118: 1.91 0.77 -1.80; O 153: 2.15 1.11 1.61; O 90: 2.56 -1.43 0.14; Zn 42: 2.28 1.93 -0.22; O 115: -0.72 2.37 -1.80; O 107: -1.63 -2.41 1.35; Zn 53: 0.35 1.26 -3.05; O 94: 0.57 -1.48 3.00; O 73: 0.23 -0.77 -3.29; O 160: 0.40 -3.17 -1.35; Zn 44: 1.97 -2.33 1.70; In 10: -1.72 -3.05 -0.72; O 72: -0.25 1.68 3.17; O 106: 1.21 3.45 0.54; O 151: -2.59 2.62 0.86; O 99: -3.68 0.86 -0.83; Zn 49: -1.75 -0.84 -3.41", "nuclei": [{"nucleus": "¹⁷O of atom 118", "is": "the most changed O within 4 Å", "neighbours_(and_how_many_O_each_metal_has)": "Zn at 1.98 Å (4 O), Zn at 2.00 Å (4 O), Zn at 2.06 Å (4 O), In at 2.17 Å (5 O)", "from_the_defect_Å": 2.73, "in_the_perfect_film": "Zn at 1.96 Å (5 O), Zn at 1.97 Å (4 O), Zn at 2.04 Å (4 O), In at 2.17 Å (6 O)", "moved_from_there_Å": 0.14, "in_the_perfect_film_in_r²SCAN": {"C_Q_MHz": 2.16, "η": 0.99}, "C_Q_MHz": {"r²SCAN": -2.19, "LAK": -2.12, "HSE06": -2.24}, "η": {"r²SCAN": 0.61, "LAK": 0.61, "HSE06": 0.67}}, {"nucleus": "¹¹⁵In of atom 29", "is": "a metal with a share of the trapped electrons", "neighbours": "O at 2.08, 2.14 and 2.23 Å; nearest metal In at 2.83 Å", "from_the_defect_Å": 1.76, "in_the_perfect_film": "O at 2.02, 2.05, 2.07 and 2.16 Å; nearest metal Zn at 3.07 Å", "moved_from_there_Å": 0.38, "s_electrons_gained_in_r²SCAN": 0.1, "in_the_perfect_film_in_r²SCAN": {"C_Q_MHz": 283, "η": 0.46}, "C_Q_MHz": {"r²SCAN": 269, "LAK": -280, "HSE06": 284}, "η": {"r²SCAN": 0.98, "LAK": 0.94, "HSE06": 0.99}}, {"nucleus": "¹¹⁵In of atom 16", "is": "a metal with a share of the trapped electrons", "neighbours": "O at 2.15, 2.17, 2.28 and 2.40 Å; nearest metal In at 2.83 Å", "from_the_defect_Å": 1.9, "in_the_perfect_film": "O at 2.04, 2.11, 2.13, 2.25 and 2.33 Å; nearest metal Zn at 3.27 Å", "moved_from_there_Å": 0.29, "s_electrons_gained_in_r²SCAN": 0.09, "in_the_perfect_film_in_r²SCAN": {"C_Q_MHz": -276, "η": 0.99}, "C_Q_MHz": {"r²SCAN": -251, "LAK": -263, "HSE06": -264}, "η": {"r²SCAN": 0.55, "LAK": 0.53, "HSE06": 0.56}}], "other_atoms_within_4_Å": {"columns": "the atom (and its neighbours), its distance from the defect in Å, C_Q in MHz in the perfect film in r²SCAN, the same here in r²SCAN, LAK and HSE06, and η here in r²SCAN", "rows": ["In 18 (5 O, was 6 O) 2.69 173 169 169 179 0.76", "O 98 (In3Zn) 2.73 -2.60 2.05 1.95 -2.12 0.94", "O 153 (In2Zn2) 2.90 1.77 2.30 2.23 2.41 0.29", "O 90 (In2Zn2) 2.94 2.73 3.36 3.21 3.49 0.18", "Zn 42 (4 O) 3.00 20.0 23.9 24.4 24.1 0.42", "O 115 (In2Zn2) 3.06 2.73 2.98 2.82 3.11 0.69", "O 107 (In2Zn) 3.21 3.82 3.79 3.60 3.99 0.81", "Zn 53 (4 O) 3.32 15.4 17.0 17.5 17.4 0.84", "O 94 (In2Zn2) 3.39 -3.27 -2.76 -2.63 -2.91 0.61", "O 73 (InZn3) 3.39 1.41 -2.14 -2.03 -2.26 0.71", "O 160 (In4) 3.47 -2.08 -2.01 -1.88 -2.11 0.62", "Zn 44 (4 O) 3.50 34.9 28.2 28.7 28.7 0.56", "In 10 (6 O) 3.58 -159 -176 -174 -187 0.61", "O 72 (In2Zn) 3.60 4.46 4.40 4.08 4.60 0.56", "O 106 (In2Zn2) 3.70 -1.51 -1.55 -1.45 -1.71 0.59", "O 151 (In3Zn) 3.78 -2.89 -2.52 -2.37 -2.66 0.77", "O 99 (In4) 3.87 -1.40 1.19 1.20 1.22 0.60", "Zn 49 (4 O) 3.93 -8.5 -9.5 -9.6 -9.7 0.56"]}, "run_times": ["r²SCAN ground state, with core levels and field gradients, in VASP, 2 runs (161 to 162 atoms): 760 to 1,083 s each on 16 vCPUs (AMD EPYC).", "LAK ground state, with core levels and field gradients, in VASP (161 atoms): 868 s on 16 vCPUs (AMD EPYC).", "HSE06 ground state, with core levels and field gradients, in VASP (161 atoms): 2,431 s on 16 vCPUs (Intel Xeon)."]}